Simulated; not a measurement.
{"material": "amorphous In₇₃Al₁₃Sn₈Ga₆ oxide", "family": "amorphous oxide semiconductors", "design": {"base": "In", "second": "Al", "second_percent": 13, "third": "Ga", "third_percent": 6, "fourth": "Sn", "fourth_percent": 8}, "nominal_atomic_percent": {"Al": 5.12, "Ga": 2.36, "In": 28.74, "O": 60.63, "Sn": 3.15}, "method": "The learned potential PET-MAD-S 1.6 cooled 6 melts of about 100 atoms (starting temperature 2900 to 3600 K) at 64 to 79 K/ps, with its pressure corrected to DFT's, to 45% of their starting temperature, and then to 300 K in a few ps. r²SCAN+rVV10 then relaxed each glass's atoms and volume at 0 K. Springs kept the hot anions from pairing. So fast a quench leaves more disorder than a real glass has, and the composition may really crystallise or unmix. VASP then calculated the cells in r²SCAN+rVV10 at one k-point, without spin. A cell counts as relaxed if no force is over 0.15 eV/Å. A learned potential proposes how the ions follow a strain or a field, and directions in which it slides are pinned. That can leave one cell's modulus a fifth too high. The moduli are Voigt's averages, an upper bound. Neighbours are counted within 1.32 times the cation's usual distance to its three nearest anions, and their means are over the cations. The mean bond length averages each kind of bond's median. The formation energy is from the elements' crystals and molecules, whose runs had their own cutoff and k-meshes, with no correction. The electrons' responses are plain r²SCAN's. ε∞ is from our DFT code, by perturbation theory on a 3×3×3 mesh, with the cells as VASP had relaxed them. The ions' part of κ is VASP's, with Born charges from a finite field at one k-point. The spectrum is VASP's, of independent electrons on a 3×3×3 mesh, with the empty bands raised by HSE06's shift. Tauc's line is fitted where α is 30,000 to 200,000 per cm, and no gap is given where it ends well below the cells' lowest transitions. The index is at 633 nm, from our DFT code's ε∞, with that spectrum's dispersion.", "check_against_measurements": {"summary": "Against measurements on dense films and bulk glasses of oxides and oxynitrides, this method's mean error, and its root-mean-square error in a change, were: density 1% low and 5% (45 cases); Young's modulus 18% low and 21% (29 cases); index 1% high and 3% (34 cases); dielectric constant κ 3% low and 37% (76 cases); Tauc gap 13% low and 23% (31 cases, and 1 with no value). Over amorphous materials of all sorts, they were 1% high and 2% for 50 bond lengths, and 1% high and 13% for 53 coordination numbers. No formation energy or thermal conductivity was compared. Those cases had ε∞ from VASP's finite field at one k-point, so the index and κ with our DFT code's ε∞ haven't been compared with measurements.", "properties": {"density": {"bar": "met", "least_change_taken_as_resolved": "12%"}, "Young's modulus": {"bar": "missed, with an error in a change of 21% (23% among films), against a bar of 11% and 64% for predicting no change", "least_change_taken_as_resolved": "26%"}, "refractive index": {"bar": "missed, with an error in a change of 4.1% among films, against a bar of 3.5% and 19% for predicting no change", "least_change_taken_as_resolved": "7%"}, "dielectric constant κ": {"bar": "missed, with an error in a change of 37% (45% among films), against a bar of 15% and 90% for predicting no change", "least_change_taken_as_resolved": "57%"}, "mean bond length": {"bar": "missed, with an error in a change of 2.7% among films, against a bar of 2% and 22% for predicting no change", "least_change_taken_as_resolved": "4%"}, "mean coordination number": {"bar": "missed, with an error in a change of 13% (15% among films), against a bar of 10% and 69% for predicting no change", "least_change_taken_as_resolved": "17%"}}}, "density_g_per_cm3": {"mean": 6.392, "standard_error": 0.027, "cells": 6}, "youngs_modulus_gpa": {"mean": 116.745, "standard_error": 3.272, "cells": 6}, "refractive_index": {"mean": 2.106, "standard_error": 0.009, "cells": 4}, "static_dielectric_constant": {"mean": 15.101, "standard_error": 0.213, "cells": 4}, "mean_coordination": {"mean": 5.434, "standard_error": 0.033, "cells": 6}, "mean_bond_length_angstrom": {"mean": 2.099, "standard_error": 0.002, "cells": 6}, "formation_energy_ev_per_atom": {"mean": -1.979, "standard_error": 0.004, "cells": 6}, "reuss_lower_bound_on_youngs_modulus_gpa": 107.047, "neighbours": {"Al": {"O": {"number": 4.367, "median_distance_angstrom": 1.789}}, "Ga": {"O": {"number": 4.5, "median_distance_angstrom": 1.89}}, "In": {"O": {"number": 5.657, "median_distance_angstrom": 2.158}}, "O": {"Al": {"number": 0.362, "median_distance_angstrom": 1.789}, "Ga": {"number": 0.174, "median_distance_angstrom": 1.89}, "In": {"number": 2.688, "median_distance_angstrom": 2.158}, "Sn": {"number": 0.304, "median_distance_angstrom": 2.062}}, "Sn": {"O": {"number": 5.789, "median_distance_angstrom": 2.062}}}, "notes_on_the_results": {"remarks": ["HSE06's highest filled and lowest empty levels at Γ, which may be a defect's, lie 2.63, 2.40, 2.42, 2.27 eV apart in the cells. It puts the six levels on each side of the gap 1.08 eV further apart, on average, than r²SCAN does.", "No Tauc gap is given, since the fitted line ends below the cells' lowest transitions.", "The cells' own indices are 2.087, 2.130, 2.100, 2.108, and those cells' mean density is 6.387 g/cm³."]}, "run_times": ["r²SCAN response to a field in our DFT code, 4 runs (99 atoms): 27 to 30 s each on one H100."]}